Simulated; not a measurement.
{"material": "Mo(110) on Mo-ended SrMoO₃(001) (cubic perovskite structure)", "family": "metal films on metallic oxides", "design": {"metal": "Mo(110)", "substrate": "SrMoO3(001):Mo"}, "interface": "Mo(110) on Mo-ended SrMoO₃(001) (cubic perovskite structure)", "metal_structure": "bcc", "model": "A clean film on a clean face, at 0 K. It is strained to a common cell with at least six of its atoms to a layer, and never to a smaller one or a multiple of that, even where the two lattices match, so it usually meets the face at many different sites. The work of adhesion is the work to part them, or twice the metal's surface energy if that is less. The contact angle follows from it by the Young–Dupré equation.", "method": "r²SCAN+rVV10 with PAW at 450 eV, in the DFT code. The learned potential PET-MAD searched for the face's reconstruction and the film's placing, and DFT relaxed the lowest that it found, with the ceramic's lower half held and the film's outer layers rigid. There is no dipole correction. Each material's crystal and surface energy, and an insulator's band edges, were calculated once beforehand, and aren't among this design's timed runs.", "check_against_measurements": {"summary": "No measurement of wetting was found for these crystals, so the values are unchecked. On insulating oxides and halides, the same method's changes were 0.73 J/m² off, against 0.84 for predicting none.", "properties": {}}, "warnings": ["This face's ending names its highest atoms, or an ionic crystal's highest cation, which needn't make up its whole outer plane."], "caution": "Some of these results are doubtful; see the notes after them.", "work_of_adhesion_J_per_m2": 3.26, "work_to_part_J_per_m2": 3.26, "work_to_part_before_sides_relax_J_per_m2": 5.19, "work_to_part_by_PET_MAD_J_per_m2": 2.63, "given_back_as_sides_relax_J_per_m2": {"film": 0.69, "ceramic": 1.23}, "contact_angle_degrees": 92, "metal_surface_energy_J_per_m2": 3.37, "ceramic_surface_energy_mean_of_both_faces_J_per_m2": 1.56, "first_layer_above_highest_ceramic_atom_angstrom": 1.88, "first_layer_to_nearest_ceramic_atom": {"Mo–Sr": {"least_angstrom": 4.18, "mean_angstrom": 4.44, "film_atoms": 9, "film_atoms_near_the_least": 8, "near_means_within_angstrom": 0.35}, "Mo–O": {"least_angstrom": 2.15, "mean_angstrom": 2.3, "film_atoms": 9, "film_atoms_near_the_least": 8, "near_means_within_angstrom": 0.35}, "Mo–Mo": {"least_angstrom": 2.34, "mean_angstrom": 2.61, "film_atoms": 9, "film_atoms_near_the_least": 7, "near_means_within_angstrom": 0.35}}, "in_the_top_angstrom_of_a_cell_of_the_bare_face": "2 O and 1 Mo", "area_angstrom2": 62.8, "film_principal_strains": [0.0288, -0.03], "angle_as_laid_between_film_shortest_in_plane_bond_and_face_shortest_repeat_degrees": 0.0, "k_mesh": [3, 3, 1], "crystals": ["SrMoO₃ is indexed in Pm-3m, with a = 3.961 Å, as DFT relaxed it. It started from the Materials Project's entry mp-18747, which PET-MAD relaxed first."], "structure_relaxed_by_PET_MAD": {"cell_angstrom": [[7.922, 0.0, 0.0], [0.0, 7.922, 0.0], [0.0, 0.0, 29.888]], "elements": ["Sr", "Sr", "Sr", "Sr", "O", "O", "O", "O", "Mo", "Mo", "Mo", "Mo", "O", "O", "O", "O", "O", "O", "O", "O", "Sr", "Sr", "Sr", "Sr", "O", "O", "O", "O", "Mo", "Mo", "Mo", "Mo", "O", "O", "O", "O", "O", "O", "O", "O", "Sr", "Sr", "Sr", "Sr", "O", "O", "O", "O", "Mo", "Mo", "Mo", "Mo", "O", "O", "O", "O", "O", "O", "O", "O", "Mo", "Mo", "Mo", "Mo", "Mo", "Mo", "Mo", "Mo", "Mo", "Mo", "Mo", "Mo", "Mo", "Mo", "Mo", "Mo", "Mo", "Mo", "Mo", "Mo", "Mo", "Mo", "Mo", "Mo", "Mo", "Mo", "Mo", "Mo", "Mo", "Mo", "Mo", "Mo", "Mo", "Mo", "Mo", "Mo"], "positions_angstrom": [[1.992, 1.985, 5.728], [1.992, 5.946, 5.728], [5.953, 1.985, 5.728], [5.953, 5.946, 5.728], [7.918, 7.921, 5.5], [7.918, 3.96, 5.5], [3.957, 7.921, 5.5], [3.957, 3.96, 5.5], [7.921, 0.001, 7.504], [7.921, 3.962, 7.504], [3.96, 0.001, 7.504], [3.96, 3.962, 7.504], [1.98, 0.001, 7.519], [1.98, 3.962, 7.519], [5.941, 0.001, 7.519], [5.941, 3.962, 7.519], [0.0, 1.981, 7.52], [0.0, 5.942, 7.52], [3.961, 1.981, 7.52], [3.961, 5.942, 7.52], [1.98, 1.98, 9.514], [1.98, 5.941, 9.514], [5.941, 1.98, 9.514], [5.941, 5.941, 9.514], [0.0, 0.0, 9.514], [0.0, 3.961, 9.514], [3.961, 0.0, 9.514], [3.961, 3.961, 9.514], [0.0, -0.002, 11.492], [0.0, 3.961, 11.483], [3.962, -0.002, 11.494], [3.962, 3.96, 11.493], [1.983, -0.057, 11.481], [1.982, 4.018, 11.473], [5.942, 0.057, 11.477], [5.943, 3.903, 11.47], [0.063, 1.979, 11.481], [-0.054, 5.939, 11.469], [3.908, 1.978, 11.471], [4.021, 5.94, 11.478], [1.962, 1.959, 13.491], [1.919, 5.93, 13.493], [5.991, 1.987, 13.487], [5.962, 5.962, 13.495], [-0.004, -0.018, 13.477], [0.001, 3.97, 13.477], [3.97, 0.001, 13.494], [3.967, 3.948, 13.473], [0.004, 0.006, 15.757], [0.003, 3.963, 15.633], [3.965, -0.004, 15.616], [3.965, 3.958, 15.608], [1.981, 0.495, 15.537], [1.986, 3.52, 15.431], [5.946, -0.506, 15.543], [5.942, 4.388, 15.435], [-0.38, 1.963, 15.541], [0.396, 5.962, 15.562], [4.54, 1.968, 15.467], [3.388, 5.943, 15.458], [7.74, 10.406, 17.678], [4.918, 9.797, 17.542], [10.375, 8.731, 17.628], [8.1, 13.343, 17.69], [5.556, 12.409, 17.559], [10.291, 11.348, 17.552], [7.925, 7.914, 18.15], [5.471, 15.029, 17.631], [10.93, 13.961, 17.537], [9.245, 9.707, 19.997], [6.483, 8.837, 20.021], [3.963, 7.916, 19.842], [9.25, 12.312, 19.886], [6.596, 11.438, 19.883], [3.911, 10.569, 19.818], [9.364, 14.913, 20.02], [6.603, 14.046, 20.001], [4.014, 13.184, 19.819], [7.924, 10.552, 22.165], [5.284, 9.672, 22.165], [10.565, 8.792, 22.165], [7.924, 13.192, 22.165], [5.284, 12.312, 22.165], [10.565, 11.432, 22.165], [7.924, 7.911, 22.165], [5.284, 14.953, 22.165], [10.565, 14.073, 22.165], [9.245, 9.672, 24.388], [6.604, 8.791, 24.388], [3.963, 7.911, 24.388], [9.245, 12.312, 24.388], [6.604, 11.432, 24.388], [3.963, 10.552, 24.388], [9.245, 14.953, 24.388], [6.604, 14.073, 24.388], [3.963, 13.192, 24.388]]}, "structure_relaxed_by_DFT": {"cell_angstrom": [[7.922, 0.0, 0.0], [0.0, 7.922, 0.0], [0.0, 0.0, 29.888]], "elements": ["Sr", "Sr", "Sr", "Sr", "O", "O", "O", "O", "Mo", "Mo", "Mo", "Mo", "O", "O", "O", "O", "O", "O", "O", "O", "Sr", "Sr", "Sr", "Sr", "O", "O", "O", "O", "Mo", "Mo", "Mo", "Mo", "O", "O", "O", "O", "O", "O", "O", "O", "Sr", "Sr", "Sr", "Sr", "O", "O", "O", "O", "Mo", "Mo", "Mo", "Mo", "O", "O", "O", "O", "O", "O", "O", "O", "Mo", "Mo", "Mo", "Mo", "Mo", "Mo", "Mo", "Mo", "Mo", "Mo", "Mo", "Mo", "Mo", "Mo", "Mo", "Mo", "Mo", "Mo", "Mo", "Mo", "Mo", "Mo", "Mo", "Mo", "Mo", "Mo", "Mo", "Mo", "Mo", "Mo", "Mo", "Mo", "Mo", "Mo", "Mo", "Mo"], "positions_angstrom": [[1.992, 1.985, 5.728], [1.992, 5.946, 5.728], [5.953, 1.985, 5.728], [5.953, 5.946, 5.728], [7.918, 7.921, 5.5], [7.918, 3.96, 5.5], [3.957, 7.921, 5.5], [3.957, 3.96, 5.5], [7.921, 0.001, 7.504], [7.921, 3.962, 7.504], [3.96, 0.001, 7.504], [3.96, 3.962, 7.504], [1.98, 0.001, 7.519], [1.98, 3.962, 7.519], [5.941, 0.001, 7.519], [5.941, 3.962, 7.519], [0.0, 1.981, 7.52], [0.0, 5.942, 7.52], [3.961, 1.981, 7.52], [3.961, 5.942, 7.52], [1.98, 1.98, 9.514], [1.98, 5.941, 9.514], [5.941, 1.98, 9.514], [5.941, 5.941, 9.514], [0.0, 0.0, 9.514], [0.0, 3.961, 9.514], [3.961, 0.0, 9.514], [3.961, 3.961, 9.514], [0.0, -0.001, 11.476], [0.0, 3.959, 11.474], [3.961, -0.001, 11.486], [3.961, 3.96, 11.49], [1.982, -0.097, 11.456], [1.982, 4.056, 11.461], [5.941, 0.095, 11.456], [5.941, 3.864, 11.462], [0.096, 1.98, 11.45], [-0.095, 5.939, 11.451], [3.865, 1.979, 11.467], [4.058, 5.94, 11.466], [1.962, 1.954, 13.5], [1.928, 5.928, 13.497], [5.998, 1.989, 13.5], [5.961, 5.962, 13.5], [0.001, 0.001, 13.4], [0.002, 3.957, 13.447], [3.962, -0.003, 13.464], [3.961, 3.96, 13.457], [0.002, -0.005, 15.759], [0.002, 3.957, 15.635], [3.962, -0.003, 15.606], [3.962, 3.958, 15.61], [1.969, 0.45, 15.507], [1.991, 3.532, 15.41], [5.954, -0.457, 15.507], [5.934, 4.381, 15.408], [-0.363, 1.953, 15.506], [0.362, 5.961, 15.5], [4.497, 1.976, 15.444], [3.424, 5.941, 15.444], [7.732, 10.406, 17.652], [4.944, 9.8, 17.545], [10.372, 8.739, 17.603], [8.114, 13.358, 17.649], [5.582, 12.426, 17.535], [10.264, 11.335, 17.536], [7.922, 7.922, 18.102], [5.474, 15.022, 17.603], [10.899, 13.962, 17.545], [9.238, 9.696, 19.97], [6.491, 8.843, 19.98], [3.96, 7.92, 19.853], [9.24, 12.304, 19.856], [6.604, 11.458, 19.857], [3.925, 10.575, 19.809], [9.352, 14.919, 19.979], [6.606, 14.066, 19.97], [3.998, 13.186, 19.809], [7.922, 10.56, 22.129], [5.282, 9.68, 22.129], [10.563, 8.8, 22.129], [7.922, 13.201, 22.129], [5.282, 12.32, 22.129], [10.563, 11.44, 22.129], [7.922, 7.92, 22.129], [5.282, 14.961, 22.129], [10.563, 14.081, 22.129], [9.242, 9.68, 24.352], [6.602, 8.8, 24.352], [3.961, 7.919, 24.352], [9.242, 12.32, 24.352], [6.602, 11.44, 24.352], [3.961, 10.56, 24.352], [9.242, 14.961, 24.352], [6.602, 14.081, 24.352], [3.961, 13.201, 24.352]]}, "notes_on_the_results": {"known_limit": "There is no Hubbard U, and no spin unless the metal is a magnet, so the oxide's metal ions at the cut face may be poorly described. ", "warnings": ["The ceramic's top, from which the height is taken, is at its highest Mo, and 0.35 Å above the bare face's. Of the atoms in its outer 1 Å, 4 of 4 Mo have risen by 0.24 to 0.40 Å. The rest have kept their heights within 0.1 Å.", "The ceramic itself would cleave for less than the work of adhesion, at 3.11 J/m²."]}, "run_times": ["search of a film's placings with PET-MAD (96 atoms): 84 s on 16 vCPUs (AMD EPYC).", "r²SCAN+rVV10 relaxation of a slab, 5 runs (36 to 96 atoms): 20 to 559 s each on 16 vCPUs (AMD EPYC)."]}